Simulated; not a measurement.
{"formula": "Cs2CuF4", "space_group": "I4/mmm", "property": "relaxed structure and formation energy", "method": {"name": "r²SCAN", "program": "dft", "known_error": "On oxides and halides in our tests, it missed measured formation enthalpies by 0.07 eV per atom and volumes by 1% on average. Its competing phases and elements may have used any of our builds. Put on one zero, their energies agreed within 0.13 meV per atom in nine of ten, but about one magnetic run in fifty ended in another state."}, "notes": ["A learned potential took the relaxation's first steps, and DFT finished it. No distortion of lower symmetry was looked for, except any that an order of spins or orbitals brings, so the crystal may be unstable against one.", "The hull is built from a list of measured and predicted phases of these elements, in the same method. Most of those were relaxed by a learned potential and then loosely by DFT, which in a few left the potential's cell as it was.", "In our tests the cohesive energies of 22 transition metals missed by 0.4 eV per atom on average, and a compound carries its elements' errors in proportion.", "The formation energy is relative to bcc Cs, fcc Cu and F₂ molecules.", "r²SCAN can choose the wrong magnetic order, or give one to a crystal that really has none."], "caution": "Some of these results are doubtful; see the notes after them.", "structure": {"cell": {"a": 6.597, "c": 7.847}, "sites": [["Cs", "4d", 0, 0.5, 0.25], ["Cu", "2a", 0, 0, 0], ["F", "8h", 0.2007, 0.2007, 0]], "relaxed_in": "r²SCAN", "before_relaxation": {"source": "a calculated one from the Alexandria database", "space_group": "I4/mmm", "cell": {"a": 6.673, "c": 7.968}, "sites": [["Cs", "4d", 0, 0.5, 0.25], ["Cu", "2a", 0, 0, 0], ["F", "8h", 0.2017, 0.2017, 0]]}}, "values": {"formation_energy_eV_per_atom": -2.499, "energy_above_hull_meV_per_atom": 47, "cohesive_energy_eV_per_atom": 3.75, "band_gap_eV": 2.33, "gap_is_direct": false, "least_direct_gap_eV": 3.0, "density_g_per_cm3": 3.94, "volume_Å3_per_atom": 24.39, "magnetic_order": "ferromagnetic", "kind_of_order_is_decided_in_this_method": false, "net_moment_μB_per_formula_unit": 1.0, "dimensions_of_bonding": 3, "is_polar": false, "nearest_neighbours_Å": {"Cu–F": 1.87, "Cs–F": 3.08}, "neighbours": {"Cs": "8 F at 3.08 Å [distorted CsF₈ cube]", "Cu": "4 F at 1.87 Å [CuF₄ square]", "F": "1 Cu at 1.87 Å and 4 Cs at 3.08 Å"}, "shortest_distances_of_other_pairs_Å": {"Cs–Cu": 3.84, "Cs–Cs": 3.92}, "lowest_mixture_of_other_formulas": [{"formula": "Cs3CuF5", "space_group": "P4/mbm", "share_of_atoms": 0.514, "formation_energy_eV_per_atom": -2.585, "structure_is_from": "Alexandria"}, {"formula": "Cs4Cu3F10", "space_group": "C2/m", "share_of_atoms": 0.486, "formation_energy_eV_per_atom": -2.425, "structure_is_from": "the Materials Project"}], "energy_above_that_mixture_meV_per_atom": 8}, "notes_on_the_results": {"notes": ["Another state ties with parallel spins, which are shown by convention.", "The lowest orders that were compared lie within 1 meV per magnetic atom of each other, so in this method the crystal would order only below about 10 K, if at all, unless other pairs of spins couple more strongly.", "The crystal lies 47 meV per atom above another structure of this formula, one built by analogy in space group Cmce. That structure has a formation energy of −2.546 eV per atom and 19.5 Å³ per atom, and is listed with 14 atoms in its primitive cell. On its own mesh of k-points, that structure's gap is 2.1 eV in r²SCAN (a full calculation may find another magnetic order, and a gap that differs by about 1 eV).", "The magnetic order is undecided, since the lowest states are too close to rank with confidence.", "The gap depends on the order: in r²SCAN and on the same k-points, another state, with opposed spins and no net moment, has a gap that is 0.10 eV wider.", "The band gap runs from the top of the valence bands at the zone-boundary point k = (0, 0, 1) in the majority spin to the bottom of the conduction bands at the zone-boundary point k = (0.5, 0.5, 0) in the other. The least direct gap within one spin lies at the zone-boundary point k = (0.5, 0.5, 0). Here k is in the reciprocal axes of the conventional cell.", "Without a U, the gap in r²SCAN of a compound with moments on an open d shell can be several times too narrow."]}, "run_times": {"relaxation_and_ground_state": ["The learned potential PET-MAD, first guess at the structure, which DFT may not use (7 atoms): 13 s on 4 vCPUs (Intel Xeon).", "r²SCAN single point, 8 runs: from 4 s (7 atoms, 75 k-points, light settings) to 11 s (7 atoms, 75 k-points, spin-polarised) on 4 vCPUs, summing to 61 s.", "r²SCAN single point (14 atoms, 108 k-points, spin-polarised): 17 s on 16 vCPUs (Intel Xeon).", "r²SCAN relaxation (7 atoms, 75 k-points, spin-polarised, 5 steps): 8 s on 4 vCPUs (AMD EPYC).", "r²SCAN single point with band energies, 3 runs (7 atoms, 6×6×6 k-mesh, spin-polarised): from 22 s (bands at 21 k-points) to 28 s (bands at 59 k-points) on 4 vCPUs (Intel Xeon), summing to 73 s.", "Together these used 15 vCPU-minutes."]}}